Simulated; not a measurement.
{"formula": "Cs2UO4", "space_group": "I4/mmm", "property": "large polarons", "method": {"name": "r²SCAN, by Fröhlich's model and Feynman's solution of it, from the band masses, the Born charges and the vibrations at Γ", "program": "dft", "known_error": "In our tests on six simple semiconductors and halides, the electrons' coupling lay within 20% of the value that follows from measurements in five (listed by Devreese, arXiv:cond-mat/0004497) and was half of it in CuCl (whose measured phonon we took from memory), and holes, edges of d or f bands and compounds of Pb, Bi or Po weren't tested."}, "notes": ["Spin–orbit coupling is left out. Where an edge is made of the levels of U, other than s levels, it can change that carrier's mass severalfold, and the other values change with the mass.", "Masses are in electron masses, at the polar phonons' energy from each band edge, and α is the Fröhlich coupling. The model leaves out short-range forces, which can trap a carrier whatever its α.", "Here k is in the reciprocal vectors of the cell that is given.", "The remaining notes are on the crystal's structure and ground state.", "Where empty 5f levels set the gap, that in r²SCAN can be far narrower than a hybrid functional's, and we haven't tested it against measurement.", "With spin–orbit coupling a gap in r²SCAN is usually too narrow, so it needn't be nearer the real one than the gap without."], "caution": "Some of these results are doubtful; see the notes after them.", "structure": {"cell": {"a": 4.404, "c": 14.974}, "sites": [["Cs", "4e", 0, 0, 0.3445], ["U", "2a", 0, 0, 0], ["O", "4c", 0, 0.5, 0], ["O", "4e", 0, 0, 0.1284]], "relaxed_in": "r²SCAN", "starting_structure": "a calculated one from the Materials Project"}, "values": {"electron_frohlich_coupling": 20.6, "electron_polaron_binding_meV": null, "electron_polaron_mass_m_e": null, "hole_frohlich_coupling": 4.13, "hole_polaron_binding_meV": 244, "hole_polaron_mass_m_e": 5.9, "mean_longitudinal_polar_phonon_meV": 55}, "ground_state": {"method": "r²SCAN", "program": "dft", "energy_above_hull_meV_per_atom": 0, "magnetic_order": "none"}, "notes_on_the_results": {"notes": ["ε∞ is 3.80 and ε₀ is 12.0, and 1/ε∞ − 1/ε₀, as a mean over directions, is 0.177. The longitudinal polar modes that screen most lie between 14 and 90 meV. One mean stands for them only roughly.", "Electrons, at a point near k = (0.33, 0.33, 1): the conductivity mass is 49, and α uses ⟨√m⟩² = 50. Summed over the polar modes, α is 20.62, and with a mean phonon of 55 meV the length √(ħ/2mω) is 1.2 Å. The polaron is bound by 2620 meV, and its mass is 160000. The polaron's binding and mass count as no value, since so strongly coupled a carrier may well trap itself and hop, which a large polaron's model doesn't describe.", "Holes, at the zone-boundary point k = (0, 0, 1): the conductivity mass is 2.0, and α uses ⟨√m⟩² = 2.0. Summed over the polar modes, α is 4.13, and with a mean phonon of 56 meV the length √(ħ/2mω) is 5.8 Å. The polaron is bound by 244 meV, and its mass is 5.9. So heavy a carrier, with so short a length, may really be a small polaron, which this model doesn't describe."]}, "run_times": {"this_property": ["r²SCAN DFPT Γ-point phonons, permittivity and Born charges with their ground state (7 atoms, 100 k-points, 240-point k-mesh for the field's response in a reduced basis, 480-point k-mesh for the sum of the electric susceptibility): 1.9 min on 16 vCPUs (AMD EPYC).", "r²SCAN single point with band energies, 2 runs (7 atoms, 75 k-points): 12 s (bands at 49 k-points) and 18 s (bands at 91 k-points) on 4 vCPUs (AMD EPYC).", "Together these used 32 vCPU-minutes."]}}